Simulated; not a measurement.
{"formula": "TbZnSn2", "space_group": "P4/nmm", "property": "plasma frequency and Fermi velocity", "method": {"name": "r²SCAN", "program": "Our DFT code and BoltzTraP2 26.3.1", "known_error": "In our tests on 28 metals, its plasma frequencies missed the measured ones by 13% in the median and were mostly too high, most of all in the magnets Fe and FeSn, at 1.7 and 2.6 times the measured."}, "notes": ["BoltzTraP2 interpolated the bands from 720 irreducible k-points. The sums over the Fermi surface are at 300 K, without spin–orbit coupling. The plasma frequency is Drude's, unscreened. All electrons are taken to have one mean free path λ, which isn't calculated. Correlations that make electrons heavier are left out.", "The remaining notes are on the crystal's structure and ground state.", "Tb is calculated as trivalent, with its 4f electrons held in the core, so their moment and levels are left out. Its PAW file is pslibrary's, regenerated with an added f projector that was set by agreement with VASP.", "r²SCAN puts grey tin, the reference for Sn, about 0.1 eV per atom too far below white tin, the metal (against the real difference in Mehl et al., arXiv:2010.07168). So a metal's formation energy can be about 0.1 eV too high for each Sn atom, as our fit to measured intermetallics also finds, with a wide scatter. That changes its energy above the hull only where elemental Sn is a competing phase.", "The ground state's values with spin–orbit coupling are our DFT code's without it, plus the changes that VASP finds in r²SCAN, since our DFT code can't add it with our PAW files that hold 4f electrons in the core."], "structure": {"origin_choice": 2, "cell": {"a": 4.333, "c": 9.889}, "sites": [["Tb", "2c", 0.25, 0.25, 0.2493], ["Zn", "2a", 0.75, 0.25, 0], ["Sn", "2b", 0.75, 0.25, 0.5], ["Sn", "2c", 0.25, 0.25, 0.8223]], "relaxed_in": "r²SCAN", "starting_structure": "a calculated one from the Materials Project"}, "values": {"plasma_frequency_eV": 5.15, "rms_fermi_velocity_1e5_m_per_s": 7.99, "resistivity_times_mean_free_path_1e-16_ohm_m2": 15.8, "lowest_plasma_frequency_eV": 3.85, "highest_plasma_frequency_eV": 5.69, "resistivity_times_mean_free_path_along_best_axis_1e-16_ohm_m2": 13.4, "resistivity_times_mean_free_path_along_worst_axis_1e-16_ohm_m2": 24.5}, "ground_state": {"method": "r²SCAN", "program": "our DFT code", "energy_above_hull_meV_per_atom": 27, "magnetic_order_without_4f_moments": "none"}, "notes_on_the_results": {"notes": ["The plasma frequency is 5.69 eV in the ab plane and 3.85 along c, with a root mean square of 5.15. On their own k-mesh, these sums have 0.37 states per eV and atom at the Fermi level.", "The resistivity times λ is 13.4 × 10⁻¹⁶ Ω m² in the ab plane and 24.5 along c, with a harmonic mean of 15.8."]}, "run_times": {"this_property": ["Our DFT code, r²SCAN single point with band energies, 2 runs (8 atoms, 256 k-points): 14 s (bands at 50 k-points) and 23 s (bands at 126 k-points) on 4 vCPUs (AMD EPYC).", "Our DFT code, r²SCAN single point with band energies, 5 runs (8 atoms, 256 k-points): from 9 s (bands at 288 k-points) to 17 s (bands at 320 k-points) on 16 vCPUs (AMD EPYC), summing to 64 s.", "BoltzTraP2, band interpolation and Boltzmann transport, 4 runs (8 atoms, 4 bands): from 6 s (50 irreducible k-points) to 10 s (720 irreducible k-points) on 4 vCPUs (Intel Xeon), summing to 31 s.", "Together these used 22 vCPU-minutes."]}}